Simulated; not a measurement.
{"formula": "Ca2Pd7GaP3", "space_group": "I-4m2", "property": "electric field gradients and quadrupole couplings", "method": {"name": "r²SCAN", "program": "dft", "known_error": "In our tests on 74 crystals, 83 quadrupole couplings of various elements lay typically 10% from the measured ones, and within 25% four times in five, though small ones can be far off."}, "notes": ["The gradients are for atoms at rest. Vzz is the tensor's principal value of largest size. A coupling is the size of eQVzz/h, for the isotope's tabulated quadrupole moment Q (Stone, IAEA, INDC(NDS)-0833, 2021). A site's number counts its element's sites in the structure's order."], "caution": "Some of these results are doubtful; see the notes after them.", "values": {"sites": {"Ca": {"Vzz_1e21_V_per_m2": 0.8, "asymmetry": 0.44, "isotope": "43Ca", "quadrupole_coupling_size_MHz": 0.79, "highest_NQR_line_MHz": 0.166}, "Pd1": {"Vzz_1e21_V_per_m2": null}, "Pd2": {"Vzz_1e21_V_per_m2": null}, "Pd3": {"Vzz_1e21_V_per_m2": null}, "Pd4": {"Vzz_1e21_V_per_m2": null}, "Ga": {"Vzz_1e21_V_per_m2": 0.01}, "P1": {"Vzz_1e21_V_per_m2": 3.05, "asymmetry": 0.0}, "P2": {"Vzz_1e21_V_per_m2": 0.35, "asymmetry": 0.36}}}, "structure": {"cell": {"a": 4.093, "c": 26.022}, "sites": [["Ca", "4e", 0, 0, 0.3363], ["Pd", "2a", 0, 0, 0], ["Pd", "4e", 0, 0, 0.2092], ["Pd", "4f", 0, 0.5, 0.0697], ["Pd", "4f", 0, 0.5, 0.5714], ["Ga", "2b", 0, 0, 0.5], ["P", "2c", 0, 0.5, 0.25], ["P", "4e", 0, 0, 0.1198]], "relaxed_in": "r²SCAN", "starting_structure": "a calculated one, made by putting other elements into a structure from the Materials Project or the Crystallography Open Database and relaxing it with the learned potential PET-OMat"}, "ground_state": {"method": "r²SCAN", "program": "dft", "energy_above_hull_meV_per_atom": 0, "magnetic_order": "none"}, "notes_on_the_results": {"notes": ["In 10²¹ V/m², Vzz comes out as −1.54 (asymmetry 0.00) at Pd1, +12.0 (asymmetry 0.65) at Pd2, −4.09 (asymmetry 0.23) at Pd3 and −4.08 (asymmetry 0.70) at Pd4. That isn't given as a value, since it's what is left of large parts that cancel, on which our codes have disagreed.", "At Ga, a coarser mesh of k-points changes the gradient by 296%.", "By Löwdin's projections, Ga's p orbital along the axis of Vzz holds 0.71 electrons, and the two across it 0.71 each on average. These counts move charge from anions to cations, so they compare only between sites with like neighbours, and to about 0.03 electron. In our tests an imbalance of under 0.2 electron followed the gradient poorly.", "At Ca, P1 and P2, a coarser mesh of k-points may change the gradient by up to a quarter, or by 0.04 × 10²¹ V/m² where it is small.", "At Ga the asymmetry comes out as 0.00, with Vzz along c, and 69Ga's coupling and highest NQR line as 0.024 and 0.012 MHz. Only Vzz is given as a value, and it shows only that the gradient is near zero, since in a metal so small a one may be mostly the k-mesh's noise."]}, "run_times": {"this_property": ["r²SCAN single point with electric field gradients (13 atoms, 1,024 k-points): 25 s on 16 vCPUs (AMD EPYC).", "r²SCAN single point with electric field gradients (13 atoms, 400 k-points): 47 s on 4 vCPUs (AMD EPYC).", "r²SCAN single point (13 atoms, 400 k-points): 60 s on 4 vCPUs (AMD EPYC).", "Together these used 14 vCPU-minutes."]}}